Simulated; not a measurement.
{"formula": "OsAs2", "space_group": "Pnnm", "property": "Seebeck coefficient against doping and temperature", "of": {"carriers": "holes"}, "method": {"name": "Boltzmann equation at a constant relaxation time, on HSE06's bands with spin–orbit coupling, as our own script fitted them to its levels and r²SCAN's", "program": "The DFT code and BoltzTraP2 26.3.1", "known_error": "In our tests on 16 doped crystals with gaps under 1 eV in r²SCAN, it missed 66 measured coefficients by 20 μV/K in the median, and nine in ten by under 70."}, "notes": ["BoltzTraP2 interpolated the bands from 441 k-points that symmetry leaves distinct, and misses further points near the edges by about 1 meV.", "Each mass is that of one parabolic band with as many holes and the same conductivity or Seebeck coefficient. Those are of the holes alone, and count the undoped crystal's own among them.", "The values without an axis are for grains of all orientations side by side.", "While one sign of carrier conducts, the coefficient depends on how the relaxation time changes with energy, and not on its length. The second set of values has scattering in proportion to the density of states, which in doped crystals missed measurements by more, nearly always falling short, and sometimes had the wrong sign.", "Doping only moves the Fermi level in the static crystal's bands, which is crude at 10²¹ per cm³. Phonon drag and polarons are left out, and whether the crystal can be so doped or so heated isn't calculated."], "caution": "Some of these results are doubtful; see the notes after them.", "structure": {"cell": {"a": 5.42, "b": 6.208, "c": 3.041}, "sites": [["Os", "2a", 0, 0, 0], ["As", "4g", 0.171, 0.3664, 0]], "relaxed_in": "r²SCAN", "starting_structure": "a measured one from the Crystallography Open Database"}, "values": {"net_doping_per_cm3": [1e+18, 1e+19, 1e+20, 1e+21], "seebeck_coefficient_microvolt_per_K": {"300 K": [613, 415, 227, 80], "600 K": [711, 513, 318, 140], "900 K": [681, 568, 372, 185]}, "seebeck_coefficient_with_scattering_by_density_of_states_microvolt_per_K": {"300 K": [545, 348, 166, 53], "600 K": [648, 450, 257, 93], "900 K": [520, 503, 309, 127]}, "seebeck_coefficient_by_axis_microvolt_per_K": {"a": {"300 K": [601, 404, 215, 73], "600 K": [697, 499, 303, 127], "900 K": [678, 550, 353, 167]}, "b": {"300 K": [654, 456, 262, 94], "600 K": [744, 546, 348, 162], "900 K": [724, 599, 402, 212]}, "c": {"300 K": [611, 414, 225, 80], "600 K": [710, 512, 317, 140], "900 K": [653, 567, 371, 185]}}, "conductivity_over_relaxation_time_1e18_per_ohm_m_s": {"300 K": [0.025, 0.25, 2.4, 22], "600 K": [0.023, 0.23, 2.3, 21], "900 K": [0.022, 0.21, 2.1, 19]}, "conductivity_over_relaxation_time_by_axis_1e18_per_ohm_m_s": {"a": {"300 K": [0.038, 0.38, 3.6, 29], "600 K": [0.031, 0.31, 3.1, 27], "900 K": [0.028, 0.26, 2.6, 23]}, "b": {"300 K": [0.012, 0.12, 1.3, 16], "600 K": [0.015, 0.15, 1.5, 16], "900 K": [0.017, 0.16, 1.6, 16]}, "c": {"300 K": [0.024, 0.24, 2.4, 21], "600 K": [0.022, 0.22, 2.2, 20], "900 K": [0.022, 0.2, 2.0, 19]}}, "undoped_seebeck_coefficient_microvolt_per_K": {"600 K": -262, "900 K": -233}, "undoped_seebeck_coefficient_with_scattering_by_density_of_states_microvolt_per_K": {"600 K": -687, "900 K": -490}, "undoped_seebeck_coefficient_by_axis_microvolt_per_K": {"a": {"600 K": -180, "900 K": -149}, "b": {"600 K": -164, "900 K": -160}, "c": {"600 K": -404, "900 K": -355}}, "undoped_conductivity_over_relaxation_time_1e18_per_ohm_m_s": {"600 K": 0.0001, "900 K": 0.0098}, "undoped_conductivity_over_relaxation_time_by_axis_1e18_per_ohm_m_s": {"a": {"600 K": 0.00013, "900 K": 0.011}, "b": {"600 K": 6e-05, "900 K": 0.0066}, "c": {"600 K": 0.00012, "900 K": 0.012}}, "undoped_carriers_of_each_sign_per_cm3": {"600 K": 1700000000000000.0, "900 K": 1.7e+17}, "fermi_level_below_the_valence_band_top_eV": {"300 K": [-0.12, -0.06, 0.01, 0.13], "600 K": [-0.29, -0.17, -0.05, 0.11], "900 K": [-0.49, -0.32, -0.14, 0.07]}, "conductivity_mass_in_electron_masses": {"300 K": [1.1, 1.1, 1.2, 1.3], "600 K": [1.2, 1.2, 1.3, 1.3], "900 K": [1.4, 1.4, 1.4, 1.5]}, "seebeck_mass_in_electron_masses": {"300 K": [2.5, 2.5, 2.6, 2.8], "600 K": [2.7, 2.7, 2.7, 2.8], "900 K": [2.8, 2.8, 2.8, 2.8]}, "highest_power_factor_over_relaxation_time_1e10_W_per_m_K2_s": {"300 K": 16, "600 K": 41, "900 K": 66}, "doping_at_that_power_factor_per_cm3": {"300 K": 5e+20, "600 K": 9e+20, "900 K": 1e+21}, "seebeck_coefficient_at_that_power_factor_microvolt_per_K": {"300 K": 122, "600 K": 145, "900 K": 185}, "gap_of_these_bands_eV": 1.2}, "ground_state": {"method": "r²SCAN", "program": "dft", "energy_above_hull_meV_per_atom": 0, "magnetic_order": "none"}, "notes_on_the_results": {"notes": ["The bands are r²SCAN's, corrected by a fit to HSE06's own levels at 62 k-points. Near the edges the fit misses a point that is left out of it by about 7 meV, on average.", "The bands have a gap of 1.20 eV, against a gap of 0.77 eV in r²SCAN with spin–orbit coupling.", "Within 0.3 eV of their top, the valence bands have maxima at a point near k = (0, 0.5, 0.16) (2 valleys), at Γ (one valley, 0.05 eV lower), at a point near k = (0, 0.5, 0.18) (2 valleys, 0.21 eV lower) and at a point near k = (0.5, 0.5, 0.16) (2 valleys, shared by 2 bands, 0.22 eV lower). Here k is in the reciprocal axes of the conventional cell. Valleys with a barrier of under 15 meV between them count as one.", "The undoped crystal's own electrons and holes change the coefficient by 10 μV/K or more up to 10¹⁸ per cm³ at 900 K, and the second set's often at heavier doping and lower temperature too. Those values hang on the gap, and on giving electrons and holes the same relaxation time.", "The undoped values hang on the gap, and the coefficient above all on the assumption that electrons and holes have the same relaxation time. At 600 K they hold only for a perfect crystal, since a real one's defects can outnumber so few carriers. At 600 K the coefficient can be tens of μV/K off, since the sums count no state over 18 kT from the Fermi level. At 300 K the gap is too wide for the sums to give them.", "The highest power factor is sought among the dopings of 10¹⁷ to 10²¹ per cm³ that give the coefficient the carriers' own sign, and leave the Fermi level within 0.5 eV of the gap. At 900 K it is still rising at one of those limits.", "The remaining notes are on the crystal's structure and ground state.", "At its size, the gap in r²SCAN is typically 20 to 40% too narrow, by our tests, and can be under half the real one."]}, "run_times": {"this_property": ["r²SCAN+SOC single point with band energies, 6 runs (6 atoms, 168 k-points): from 8 s (bands at 75 k-points) to 14 s (bands at 132 k-points) on 16 vCPUs (AMD EPYC), summing to 69 s.", "r²SCAN+SOC single point with band energies, 2 runs (6 atoms, 168 k-points): 14 s (bands at 11 k-points) and 18 s (bands at 14 k-points) on 4 vCPUs (AMD EPYC).", "Gaussian-process model of a hybrid's correction to the bands, 3 runs: 1 to 2 s each on 4 vCPUs (Intel Xeon), summing to 5 s.", "HSE06+SOC single point with band energies, 2 runs (6 atoms, 32 k-points, light settings): 38 s (bands at 20 k-points) and 48 s (bands at 28 k-points) on 16 vCPUs (AMD EPYC).", "BoltzTraP2, band interpolation and Boltzmann transport (6 atoms, 6 bands, 441 irreducible k-points): 5 s on 4 vCPUs (Intel Xeon).", "BoltzTraP2, band interpolation and search for valleys (6 atoms, 6 bands, 441 irreducible k-points): 4 s on 4 vCPUs (Intel Xeon).", "Together these used 44 vCPU-minutes."]}}